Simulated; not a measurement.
{"formula": "TlAgThSe3", "space_group": "Cmcm", "property": "electric field gradients and quadrupole couplings", "method": {"name": "r²SCAN+rVV10", "program": "dft", "known_error": "In our tests on 74 crystals, 83 quadrupole couplings of various elements lay typically 10% from the measured ones, and within 25% four times in five, though small ones can be far off."}, "notes": ["The gradients are for atoms at rest. Vzz is the tensor's principal value of largest size. A coupling is the size of eQVzz/h, for the isotope's tabulated quadrupole moment Q (Stone, IAEA, INDC(NDS)-0833, 2021). A site's number counts its element's sites in the structure's order.", "Spin–orbit coupling is left out, which can move the gradients at and beside Tl and Th. In our tests it moved some heavy elements' by next to nothing, and Bi's in Bi₂Se₃ by over half.", "We haven't compared a gradient at Tl and Th with measurement, so the known error doesn't cover it.", "The remaining notes are on the crystal's structure and ground state.", "r²SCAN+rVV10 puts Cu's and Ag's filled d levels too high, so such a compound's gap is typically 0.6 to 1.1 eV too narrow, and can close."], "caution": "Some of these results are doubtful; see the notes after them.", "structure": {"cell": {"a": 4.292, "b": 14.073, "c": 11.041}, "sites": [["Tl", "4c", 0, 0.2525, 0.25], ["Ag", "4c", 0, 0.5437, 0.25], ["Th", "4a", 0, 0, 0], ["Se", "4c", 0, 0.9278, 0.25], ["Se", "8f", 0, 0.3631, 0.5455]], "relaxed_in": "r²SCAN+rVV10", "starting_structure": "a calculated one from the Alexandria database"}, "values": {"sites": {"Tl": {"Vzz_1e21_V_per_m2": 3.84, "asymmetry": 0.32}, "Ag": {"Vzz_1e21_V_per_m2": -3.9, "asymmetry": 0.09}, "Th": {"Vzz_1e21_V_per_m2": 13.5, "asymmetry": 0.87, "Vzz_axis": "at 64° to its shortest bond (to Se)", "isotope": "229Th", "quadrupole_coupling_size_MHz": 1018, "highest_NQR_line_MHz": 275}, "Se1": {"Vzz_1e21_V_per_m2": -10.9, "asymmetry": 0.39}, "Se2": {"Vzz_1e21_V_per_m2": 13.9, "asymmetry": 0.03}}}, "ground_state": {"method": "r²SCAN+rVV10", "program": "dft", "energy_above_hull_meV_per_atom": 0, "magnetic_order": "none"}, "notes_on_the_results": {"notes": ["Where the asymmetry is near 1, Vzz's sign and axis say little."]}, "run_times": {"this_property": ["r²SCAN+rVV10 single point with electric field gradients (12 atoms, 108 k-points): 44 s on 4 vCPUs (Intel Xeon)."]}}